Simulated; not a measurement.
{"material": "amorphous Hf₃₈La₃₃Si₂₉ oxide", "nominal_atomic_percent": {"Hf": 13.4, "La": 11.64, "O": 64.73, "Si": 10.23}, "how_its_cells_were_made": "The learned potential PET-MAD-S 1.6 cooled 6 melts of about 101 atoms (starting temperature 4500 K) at 98 to 99 K/ps, with its pressure corrected to DFT's, to 45% of their starting temperature, and then to 300 K in a few ps. VASP, in r²SCAN+rVV10 without spin, then relaxed each glass's atoms and volume at 0 K. Springs kept the hot anions from pairing. So fast a quench leaves more disorder than a real glass has, and the composition may really crystallise or unmix.", "cells": 6, "density": {"method": "The volume that VASP's r²SCAN+rVV10 gave after the learned potential's quench.", "known_error": "It was 4% from the measured density (root mean square) in 45 oxide glasses and dense films.", "g_per_cm3": 6.29}, "thermal_conductivity": {"method": "Calculated by the harmonic theory of Allen and Feldman, in r²SCAN+rVV10 without spin, by our plane-wave PAW DFT code. That relaxed each cell's atoms again at its volume, to 0.003 eV/Å, and found its force constants by perturbation theory, at 500 eV and Γ. They were interpolated to 4×4×4 wavevectors, with the long-ranged forces of the Born charges. A mode's diffusivity sums its couplings to the others by the heat flux, and we gave that sum's delta function a Gaussian's standard deviation of 1.1 to 1.2 meV, which is four spacings of the lower half of the modes. The modes have Bose–Einstein statistics, and the structure is frozen at every temperature. Anharmonicity, the long free paths of sound waves, any electrons' heat and a film's interfaces are left out.", "known_error": "It usually reads low, and it failed its check on films. For about 55 bulk oxide glasses at room temperature, it gave a median 0.8 of the measured value, and 0.65 to 1.1 for eight in ten. About a quarter of those were measured as diffusivities, which we multiplied by our own heat capacities. For 19 oxide and nitride films the median was 0.8 too, but that range was 0.5 to 1.6, and it predicted the changes between one laboratory's films no better than assuming none. In–Zn and In–Ga–Zn oxides read 0.45 to 0.75, and no oxide of Hf or Zr could be checked. Other temperatures are nearly unchecked, and the cold values can be much lower still, as Si₃N₄'s was at 100 K.", "numerical_tests": "In tests on three to fourteen oxide cells each, other k-points, a higher cutoff or HSE06 moved the value at 300 K by under 2%. Twice the atoms moved Al₂O₃'s by 2%, and SiO₂'s by −1 ± 8%. VASP's force constants, with our own sum, agreed within 3% in two cells.", "cautions": ["Some of these results are doubtful; see the notes after them."], "at_300_k_w_per_m_k": 0.641, "its_standard_error_over_the_cells": 0.01, "by_cell_at_300_k_w_per_m_k": {"1": 0.588, "2": 0.647, "3": 0.663, "4": 0.609, "5": 0.671, "6": 0.668}, "thermal_diffusivity_at_300_k_mm2_per_s": 0.297, "by_temperature_w_per_m_k": {"100 K": 0.354, "150 K": 0.466, "200 K": 0.545, "250 K": 0.601, "300 K": 0.641, "400 K": 0.692, "500 K": 0.721, "600 K": 0.739}, "notes_on_the_results": {"cautions": ["In cells 1 and 3, some interpolated modes away from Γ are imaginary, and are left out."]}}, "minimum_thermal_conductivity": {"method": "Cahill and Pohl's formula, for comparison, with the speeds of sound from Voigt's averages of VASP's r²SCAN+rVV10 elastic constants. For those a learned potential proposed how the ions follow a strain.", "known_error": "For about 75 oxides and nitrides, the value at 300 K was a median 1.0 times the measured one, and 0.7 to 1.6 for eight in ten. Such cells' Young's moduli average about a fifth under the measured ones, so the speeds are probably a tenth low.", "longitudinal_and_transverse_speeds_km_per_s": [4.55, 2.31], "at_300_k_w_per_m_k": 0.81, "at_high_temperature_w_per_m_k": 0.88}, "thermodynamics": {"method": "Our harmonic sums over the same r²SCAN+rVV10 modes of our DFT code, at constant volume.", "known_error": "They weren't checked against measurements. They leave out anharmonicity, expansion, the glass transition and the configurational entropy.", "heat_capacity_j_per_g_k": {"100 K": 0.153, "150 K": 0.221, "200 K": 0.273, "250 K": 0.313, "300 K": 0.343, "400 K": 0.384, "500 K": 0.408, "600 K": 0.424}, "vibrational_entropy_at_300_k_j_per_k_and_mole_of_atoms": 20.5, "zero_point_energy_mev_per_atom": 73.2}, "vibrations": {"method": "Our sums over the same harmonic r²SCAN+rVV10 modes and Allen–Feldman diffusivities of our DFT code, with the cells pooled. A participation ratio is 1 where all atoms share a mode's energy equally.", "known_error": "They weren't checked against measurements. In four cells of various glasses, VASP's wavenumbers agreed within about 5 cm⁻¹ (root mean square). So small a cell describes the lowest band poorly, and overstates a localised mode's participation ratio.", "columns": ["per cent of the modes", "their mean diffusivity in mm²/s", "per cent of the conductivity at 300 K", "their mean participation ratio at Γ", "per cent of the infrared intensity at Γ, by the Born charges of every cell"], "by_wavenumber_per_cm": {"0 to 100": [11.4, 0.515, 26.8, 0.22, 1.4], "100 to 200": [18.8, 0.327, 27.2, 0.32, 7.5], "200 to 300": [15.3, 0.236, 14.8, 0.36, 13.5], "300 to 400": [12.9, 0.252, 11.9, 0.32, 14.8], "400 to 500": [11.4, 0.238, 8.6, 0.29, 15.0], "500 to 600": [9.8, 0.253, 6.7, 0.29, 12.6], "600 to 700": [4.9, 0.202, 2.2, 0.19, 4.4], "700 to 800": [2.8, 0.079, 0.4, 0.09, 3.2], "800 to 900": [4.7, 0.07, 0.4, 0.07, 8.8], "900 to 1000": [5.2, 0.131, 0.7, 0.11, 11.9], "1000 to 1100": [2.5, 0.151, 0.3, 0.07, 6.2], "1100 to 1200": [0.2, 0.079, 0.0, 0.03, 0.6]}}, "dielectric_response": {"method": "Perturbation theory in r²SCAN+rVV10 by our DFT code, on a shifted 2×2×2 mesh, with the ions' part from the harmonic modes at Γ. One soft mode can dominate that part in a cell, so these are medians over every cell.", "known_error": "These weren't themselves checked against measurements. In 356 oxide cells both constants were a median 2% above those of a method in VASP, whose static constant erred by about 25% against measured oxides. That one was 1.6 to 1.8 times too high for five of nine films with much La or Zr, and only 0.4 to 0.6 of the four highest measured constants, those of Nb₂O₅, SrTa₂O₆, LaLuO₃ and a bismuth borate.", "electronic_dielectric_constant": 3.61, "static_dielectric_constant": 17.0, "mean_born_charges_e": {"Hf": 4.7, "La": 4.14, "O": -2.23, "Si": 3.29}}, "run_times": ["r²SCAN+rVV10 relaxation, perturbation theory with a field and Allen–Feldman sums in our DFT code, 6 runs (97 to 102 atoms): 534 to 825 s each on 16 vCPUs (AMD EPYC)."]}